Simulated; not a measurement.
{"formula": "Li4Be3(PO4)3Br", "space_group": "P-43n", "property": "orbital make-up of the electronic states", "method": {"name": "r²SCAN, with Löwdin's projections of the states", "program": "our DFT code", "known_error": "In our tests on 61 crystals, our DFT code and VASP agreed within 0.05 eV on a centre and 1 point on a share nine times in ten, but another choice of orbitals often changes a share by 10 to 60% of itself, and typically moves a centre by 0.1 eV, or by 0.3 for an early metal's d and 0.7 for a metal's p."}, "notes": ["Our DFT code projects the states on free atoms' orbitals, made orthogonal by Löwdin's method, and our own script averages over energy, so counts and shares are approximate.", "A shell's centre is the mean energy of the middle 80% of its filled states, over all its element's atoms, and its marks are the means around their 10% and 90% points. Its count includes its share of the bonds, so a formally empty shell has one too.", "What a shell has below the lowest energy that is counted, as in the 2s bands of N, O and F, is left out, so its count can be short.", "Energies are from the valence-band top, and states are counted down to −12 eV. A shell may have gaps between its marks, so its centre is a mean and needn't be a level. Weight in a distant band can pull a mark far out, and the centre too.", "The shares of the highest filled and the lowest empty state are means over any states that are degenerate with them. Those within 0.3 eV can differ, since a flatter band nearby can outweigh that state.", "These states are calculated without spin–orbit coupling, which would split Br 4p.", "The remaining notes are on the crystal's structure and ground state.", "The gap in r²SCAN is typically 20 to 30% too narrow, by our tests."], "caution": "Some of these results are doubtful; see the notes after them.", "structure": {"cell": {"a": 8.07}, "sites": [["Li", "8e", 0.1828, 0.1828, 0.1828], ["Be", "6c", 0.25, 0.5, 0], ["P", "6d", 0.25, 0, 0.5], ["O", "24i", 0.0814, 0.3639, 0.6444], ["Br", "2a", 0, 0, 0]], "relaxed_in": "r²SCAN", "starting_structure": "a calculated one from the Materials Project"}, "values": {"filled_shells": {"P 3p": {"electrons_per_atom": 1.1, "centre_eV": -5.31, "lower_mark_eV": -6.3, "upper_mark_eV": -2.9}, "O 2p": {"electrons_per_atom": 5.1, "centre_eV": -2.9, "lower_mark_eV": -6.5, "upper_mark_eV": -0.8}, "Br 4p": {"electrons_per_atom": 5.7, "centre_eV": -0.08, "lower_mark_eV": -0.6, "upper_mark_eV": 0.0}}, "shares_within_0.3_eV_of_the_valence_band_top_percent": {"Br 4p": 85, "O 2p": 11, "the rest": 4}, "shares_within_0.3_eV_of_the_conduction_band_bottom_percent": {"O 2p": 2, "the rest": 97}, "shares_of_the_highest_filled_state_percent": {"Br 4p": 79, "O 2p": 18, "the rest": 2}, "shares_of_the_lowest_empty_state_percent": {"O 2p": 1, "the rest": 99}}, "ground_state": {"method": "r²SCAN", "program": "our DFT code", "energy_above_hull_meV_per_atom": 0, "magnetic_order": "none"}, "notes_on_the_results": {"notes": ["The rest of the states lies in shells that aren't named, such as most elements' outer s, or in no orbital, as between the atoms. At the conduction-band bottom it is so large that the named shells are a poor description. Most metals' empty p shells aren't projected on, so their neighbours' counts and shares take in part of that weight."]}, "run_times": {"this_property": ["Our DFT code, r²SCAN single point with density of states (46 atoms, 3×3×3 k-mesh, 7×7×7 k-mesh for the density of states): 37 s on 16 vCPUs (AMD EPYC)."]}}